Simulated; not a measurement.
{"formula": "SrCaAuSi3", "space_group": "Fmmm", "property": "optical response and colour of a metal", "method": {"name": "r²SCAN", "program": "dft", "known_error": "In our tests on 21 metals, its reflectance near 633 nm missed the measured one by 4 percentage points in the median, but by 19 to 28 in copper, TiN and AuAl₂, and in an earlier test by 38 in VN."}, "notes": ["The spectrum is that of independent particles, without local fields or spin–orbit coupling. The free electrons' damping isn't calculated, but taken as 0.1 eV. The transitions between bands are smeared by 0.1 eV, and their lifetimes, which would smooth peaks and dips, are left out.", "A reflectance is a flat surface's at normal incidence, and the colour is that of its mirror reflection in daylight. They and ε are means over polarisations. The film is free-standing and has that mean ε, and the sunlight is AM1.5G. The sphere is far smaller than the wavelength, and a value for a range is a mean over photon energy.", "The lowest plasmon is taken as the first energy at which ε₁ rises through zero with an ε₂ under 2, or under 5 if that zero is sharp. The strongest peak of energy loss can lie far higher. Over 8 eV ε₁ often grazes zero, so the plasmon can be many eV wide, and another zero could have counted. Its energy hasn't been tested against measurement."], "values": {"unscreened_plasma_energy_of_free_electrons_eV": 1.89, "least_unscreened_plasma_energy_over_polarisations_eV": 1.52, "polarisation_of_plasmon_and_onset": "along a", "lowest_plasmon_eV": 13.45, "interband_onset_eV": null, "reflectance_percent": {"450 nm": 46, "550 nm": 43, "633 nm": 39, "650 nm": 38}, "permittivity_at_633_nm": {"ε1": 16, "ε2": 12}, "interband_ε2": {"0.5 eV": 14, "0.75 eV": 26, "1 eV": 16, "1.25 eV": 8.2, "1.5 eV": 7.6, "2 eV": 12, "3 eV": 13, "5 eV": 6.8}, "colour_CIELAB": {"L*": 71, "a*": -3, "b*": -3, "C*": 4}, "sunlight_absorbed_by_an_opaque_piece_percent": 58, "daylight_through_a_10_nm_film_percent": 24, "width_of_hyperbolic_range_eV": 0.0, "absorption_of_a_small_sphere_in_water_um2_per_um3": {"400 to 700 nm": 9.7, "700 to 1350 nm": 6.4}, "mean_interband_ε2_from_800_to_2500_nm": 15}, "structure": {"cell": {"a": 8.299, "b": 9.032, "c": 14.375}, "sites": [["Sr", "8f", 0.25, 0.25, 0.25], ["Ca", "8h", 0, 0.2475, 0], ["Au", "8i", 0, 0, 0.3357], ["Si", "8i", 0, 0, 0.1626], ["Si", "16n", 0.2455, 0, 0.0806]], "relaxed_in": "r²SCAN", "starting_structure": "a calculated one from the Open Quantum Materials Database"}, "ground_state": {"method": "r²SCAN", "program": "dft", "energy_above_hull_meV_per_atom": 11, "magnetic_order": "none"}, "notes_on_the_results": {"notes": ["The free electrons' plasma energy is 1.89 eV (2.4 along a, 1.5 along b and 1.7 along c). The plasmon is given for light polarised along a, where the crystal conducts best. That polarisation's ε₁ first rises through zero at 0.39 eV, but with an ε₂ of 21 that is too damped to count as a plasmon. The lowest zero that is sharp, or has little loss, is the plasmon at 13.45 eV.", "Up to 8 eV, the mean ε₂ of the transitions between bands has local peaks of 27 at 0.8 eV and 20 at 2.4 eV. For light polarised along a, the ε₂ of the transitions between bands is already over 1 at 0.3 eV, the lowest energy that is looked at, so no onset is given. A clear window, in which it stays under 1 just above the plasmon, is looked for only where the plasmon lies under 5 eV.", "At 633 nm, by axis, ε is 21 + 17i along a, 4.5 + 4.3i along b and 21 + 13i along c. Depending on the polarisation, it reflects 48% along a, 22% along b and 46% along c, a contrast of 26 points.", "Between 0.5 and 5 eV, a small sphere of it in water absorbs with its most prominent peak at 1.12 eV, where its cross-section for each volume is 7.3 μm² per μm³ and ε is 0.62 + 11i for the polarisation that absorbs most. By 5 eV that cross-section has risen further, to 75. The sphere's plasmon needs ε₁ near −3.5 and a small ε₂.", "From 3.53 eV to 6.68 eV, ε₁ is negative for one polarisation and positive for another, and that is the widest of several such stretches. But to count as hyperbolic it has to be larger in size than ε₂ in both, and no such range is 0.05 eV wide. Within that stretch it comes nearest at 4.10 eV, where ε is −5.2 + 11i along a, 4.7 + 9.0i along b and −6.4 + 12i along c."]}, "run_times": {"this_property": ["r²SCAN single point with independent-particle optics (12 atoms, 243 k-points, 148 bands, k·p interpolation between the k-points): 2.2 min on 4 vCPUs (AMD EPYC)."]}}